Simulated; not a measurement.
{"formula": "GaNbO4", "space_group": "C2/m", "property": "Bader charges", "method": {"name": "r²SCAN, with Bader's analysis of the density", "program": "our DFT code", "known_error": "In our tests on over 100 crystals, our DFT code's and VASP's mean charges of an element differed by 0.01 e in the median, and by about 0.3 e at most, in perchlorates, where our DFT code's match a calculation with all the electrons."}, "notes": ["Sites are numbered by element in the order of the structure's list, and are given only where an element's atoms differ by 0.05 e or more.", "A Bader charge is not an oxidation state: in a salt it's usually smaller, and in an alloy it also counts how the atoms share the space.", "Our own script averages the atoms' charges, and gives any maximum of the density on a bond between two like atoms of a non-metal or metalloid to those atoms.", "The remaining notes are on the crystal's structure and ground state.", "In a wide-gap oxide of Ti, V, Nb, Ta, Mo or W, the gap in r²SCAN is typically 0 to 15% below the measured edge of absorption, by our tests."], "values": {"mean_charges_e": {"Ga": 2.05, "Nb": 2.86, "O": -1.23}, "charges_of_unlike_sites_e": {"O1": -1.23, "O2": -1.13, "O3": -1.31, "O4": -1.24}, "mean_basin_volumes_Å3": {"Ga": 7.1, "Nb": 9.6, "O": 14.2}}, "structure": {"cell": {"a": 12.491, "b": 3.795, "c": 6.622, "beta": 107.9}, "sites": [["Ga", "4i", 0.1976, 0, 0.316], ["Nb", "4i", 0.1035, 0, 0.7323], ["O", "4i", 0.0543, 0, 0.3649], ["O", "4i", 0.1379, 0, 0.0162], ["O", "4i", 0.259, 0, 0.6454], ["O", "4i", 0.3622, 0, 0.2979]], "relaxed_in": "r²SCAN", "starting_structure": "a calculated one from the Materials Project"}, "ground_state": {"method": "r²SCAN", "program": "our DFT code", "energy_above_hull_meV_per_atom": 0, "magnetic_order": "none"}, "run_times": {"this_property": ["Our DFT code, r²SCAN single point with Bader charges (12 atoms, 270 k-points): 24 s on 4 vCPUs (AMD EPYC)."]}}